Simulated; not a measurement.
{"formula": "Sr6AsP2I3", "space_group": "C2/m", "property": "electric field gradients and quadrupole couplings", "method": {"name": "r²SCAN+rVV10", "program": "dft", "known_error": "In our tests on 74 crystals, 83 quadrupole couplings of various elements lay typically 10% from the measured ones, and within 25% four times in five, though small ones can be far off."}, "notes": ["The gradients are for atoms at rest. Vzz is the tensor's principal value of largest size. A coupling is the size of eQVzz/h, for the isotope's tabulated quadrupole moment Q (Stone, IAEA, INDC(NDS)-0833, 2021). A site's number counts its element's sites in the structure's order.", "Spin–orbit coupling is left out, which can move the gradients at and beside I. In our tests it moved some heavy elements' by next to nothing, and Bi's in Bi₂Se₃ by over half.", "The remaining notes are on the crystal's structure and ground state.", "The gap in r²SCAN+rVV10 is typically 20 to 30% too narrow, by our tests."], "caution": "Some of these results are doubtful; see the notes after them.", "values": {"sites": {"Sr1": {"Vzz_1e21_V_per_m2": 3.29, "asymmetry": 0.1, "isotope": "87Sr", "quadrupole_coupling_size_MHz": 24.3, "highest_NQR_line_MHz": 4.05}, "Sr2": {"Vzz_1e21_V_per_m2": 3.31, "asymmetry": 0.1, "isotope": "87Sr", "quadrupole_coupling_size_MHz": 24.4, "highest_NQR_line_MHz": 4.07}, "As": {"Vzz_1e21_V_per_m2": 3.59, "asymmetry": 0.01, "isotope": "75As", "quadrupole_coupling_size_MHz": 27.0, "highest_NQR_line_MHz": 13.5}, "P": {"Vzz_1e21_V_per_m2": 1.51, "asymmetry": 0.0}, "I1": {"Vzz_1e21_V_per_m2": 1.57, "asymmetry": 0.82, "Vzz_axis": "at 36° to its shortest bond (to Sr)", "isotope": "127I", "quadrupole_coupling_size_MHz": 26.0, "highest_NQR_line_MHz": 7.1}, "I2": {"Vzz_1e21_V_per_m2": 1.49, "asymmetry": 0.35, "Vzz_axis": "at 44° to its shortest bond (to Sr)", "isotope": "127I", "quadrupole_coupling_size_MHz": 24.8, "highest_NQR_line_MHz": 7.27}}}, "structure": {"cell": {"a": 7.853, "b": 13.601, "c": 8.193, "beta": 108.63}, "sites": [["Sr", "4i", 0.2722, 0, 0.8029], ["Sr", "8j", 0.2346, 0.1689, 0.1972], ["As", "2a", 0, 0, 0], ["P", "4g", 0, 0.3333, 0], ["I", "2d", 0, 0.5, 0.5], ["I", "4h", 0, 0.1661, 0.5]], "relaxed_in": "r²SCAN+rVV10", "starting_structure": "a calculated one from the Alexandria database"}, "ground_state": {"method": "r²SCAN+rVV10", "program": "dft", "energy_above_hull_meV_per_atom": 0, "magnetic_order": "none"}, "notes_on_the_results": {"notes": ["By Löwdin's projections, I1's p orbital along the axis of Vzz holds 1.75 electrons, and the two across it 1.78 each on average; I2's p orbital along the axis of Vzz holds 1.75 electrons, and the two across it 1.78 each on average. These counts move charge from anions to cations, so they compare only between sites with like neighbours, and to about 0.03 electron. In our tests an imbalance of under 0.2 electron followed the gradient poorly.", "Where the asymmetry is near 1, Vzz's sign and axis say little."]}, "run_times": {"this_property": ["r²SCAN+rVV10 single point with electric field gradients (12 atoms, 100 k-points): 12 s on 16 vCPUs (Intel Xeon).", "r²SCAN+rVV10 single point (12 atoms, 100 k-points): 27 s on 16 vCPUs (Intel Xeon).", "Together these used 10 vCPU-minutes."]}}